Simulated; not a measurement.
{"formula": "Cu4Au4Sn", "space_group": "I4/m", "property": "orbital make-up of the electronic states", "method": {"name": "r²SCAN, with Löwdin's projections of the states", "program": "our DFT code", "known_error": "In our tests on 61 crystals, our DFT code and VASP agreed within 0.05 eV on a centre and 1 point on a share nine times in ten, but another choice of orbitals often changes a share by 10 to 60% of itself, and typically moves a centre by 0.1 eV, or by 0.3 for an early metal's d and 0.7 for a metal's p."}, "notes": ["Our DFT code projects the states on free atoms' orbitals, made orthogonal by Löwdin's method, and our own script averages over energy, so counts and shares are approximate.", "A shell's centre is the mean energy of the middle 80% of its filled states, over all its element's atoms, and its marks are the means around their 10% and 90% points. Its count includes its share of the bonds, so a formally empty shell has one too.", "Energies are from the Fermi level, and states are counted down to −12 eV, or −17 for Sn 5s and Sn 5p. A shell may have gaps between its marks, so its centre is a mean and needn't be a level. Weight in a distant band can pull a mark far out, and the centre too.", "Densities of states are of both spins, and are converged to about 5%, except beside narrow peaks and in dips. Those at the Fermi level are averaged over about 0.1 eV, so beside a steep edge they take in its tail.", "These states are calculated without spin–orbit coupling, which would split Au 5d and Sn 5p."], "caution": "Some of these results are doubtful; see the notes after them.", "values": {"filled_shells": {"Cu 3d": {"electrons_per_atom": 9.8, "centre_eV": -2.74, "lower_mark_eV": -4.5, "upper_mark_eV": -1.8}, "Au 5d": {"electrons_per_atom": 9.7, "centre_eV": -4.89, "lower_mark_eV": -6.4, "upper_mark_eV": -2.6}, "Sn 5s": {"electrons_per_atom": 1.7, "centre_eV": -7.24, "lower_mark_eV": -10.0, "upper_mark_eV": -1.5}, "Sn 5p": {"electrons_per_atom": 2.9, "centre_eV": -4.01, "lower_mark_eV": -7.4, "upper_mark_eV": -0.6}}, "states_at_the_fermi_level_per_eV_per_atom": 0.32, "mean_states_per_eV_per_atom_in_ranges_from_the_fermi_level": {"−1.5 to 0 eV": 0.35, "−0.3 to 0 eV": 0.28, "0 to 0.3 eV": 0.31, "0 to 1.5 eV": 0.28}, "shares_at_the_fermi_level_percent": {"Sn 5p": 19, "Cu 3d": 16, "Au 5d": 14, "Sn 5s": 3, "the rest": 48}, "states_at_the_fermi_level_per_eV_per_atom_of_its_element": {"Cu 3d": 0.12, "Au 5d": 0.1, "Sn 5s": 0.083, "Sn 5p": 0.56}}, "structure": {"cell": {"a": 8.054, "c": 4.382}, "sites": [["Cu", "8h", 0.0424, 0.36, 0], ["Au", "8h", 0.2863, 0.636, 0], ["Sn", "2a", 0, 0, 0]], "relaxed_in": "r²SCAN", "starting_structure": "a calculated one from the Alexandria database"}, "ground_state": {"method": "r²SCAN", "program": "our DFT code", "energy_above_hull_meV_per_atom": 86, "magnetic_order": "none"}, "notes_on_the_results": {"notes": ["Within 1.5 eV of the Fermi level the density of states, per eV and atom and averaged over about 0.1 eV, is highest (0.53) at the lower end of that range. Within 1.5 eV of the Fermi level it is lowest (0.24) at −0.35 eV.", "The rest of the states lies in shells that aren't named, such as most elements' outer s, or in no orbital, as between the atoms. At the Fermi level it is so large that the named shells are a poor description. Most metals' empty p shells aren't projected on, so their neighbours' counts and shares take in part of that weight."]}, "run_times": {"this_property": ["Our DFT code, r²SCAN single point with density of states (9 atoms, 9×9×9 k-mesh, 17×17×17 k-mesh for the density of states): 33 s on 16 vCPUs (AMD EPYC)."]}}